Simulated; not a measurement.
{"formula": "Y2CuFeO6", "space_group": "P2_1/c", "property": "electronic permittivity and Born charges", "method": {"name": "HSE06 perturbation theory, with the ions held, on the structure from r²SCAN+U (U = 2.5 eV on Fe), in its magnetic order", "program": "dft", "known_error": "In our tests of HSE06 on 15 magnetic insulators, beside four in which it gave no value or didn't finish, the electronic permittivity was typically 6% from the measured one, and no crystal's mean error was much over 10%, except in two compounds of Eu, whose values were 20 and 51% too high."}, "notes": ["The indices and the reflectance, at normal incidence, hold well below the gap and above the vibrations, and the polarisability is by Clausius and Mossotti's relation. A single permittivity is a mean over directions, and the single index and the reflectance follow from the mean electronic permittivity. The principal indices are listed lowest first, and the birefringence is their spread.", "Tensors have x along a and y in the plane of a and b, and a Born tensor is that of the atom at its site's listed position, with a row for each direction of the field. An element's sites are numbered in the structure's order.", "The structure's stability wasn't tested in HSE06.", "The remaining notes are on the crystal's structure and ground state.", "r²SCAN binds monovalent Cu in oxides too weakly against divalent Cu and the metal, by about 0.1 eV for each Cu atom in our test against measurement. So it makes Cu₂O unstable against CuO and Cu, though the real one is stable.", "r²SCAN+U can choose the wrong magnetic order, or give one to a crystal that really has none."], "caution": "Some of these results are doubtful; see the notes after them.", "structure": {"cell": {"a": 5.246, "b": 5.57, "c": 9.153, "beta": 124.63}, "sites": [["Y", "4e", 0.2309, 0.0713, 0.7497], ["Cu", "2a", 0, 0, 0], ["Fe", "2d", 0.5, 0, 0.5], ["O", "4e", 0.1411, 0.1955, 0.4463], ["O", "4e", 0.2523, 0.6984, 0.445], ["O", "4e", 0.3563, 0.0351, 0.25]], "relaxed_in": "r²SCAN+U (U = 2.5 eV on Fe)", "starting_structure": "a calculated one from the Alexandria database"}, "values": {"electronic_permittivity": 7.55, "refractive_index": 2.75, "principal_refractive_indices": [2.662, 2.741, 2.839], "birefringence": 0.176, "reflectance_below_the_gap": 0.218, "electronic_polarisability_Å3_per_formula_unit": 18.0, "electronic_permittivity_tensor": [[7.51, 0, -0.05], [0, 8.06, 0], [-0.05, 0, 7.09]], "born_charges_e": [{"site": "Y", "mean": 3.83, "tensor": [[3.91, 0.21, -0.27], [0.4, 3.92, -0.06], [0.16, -0.36, 3.67]]}, {"site": "Cu", "mean": 2.71, "tensor": [[2.55, 0.52, -0.58], [-0.28, 2.89, 0.06], [0.55, 0.21, 2.7]]}, {"site": "Fe", "mean": 4.86, "tensor": [[4.74, 0.37, 0.46], [-0.35, 5.12, -0.05], [-0.34, -0.19, 4.7]]}, {"site": "O1", "mean": -2.56, "tensor": [[-2.5, 0.85, 0.28], [0.51, -3.17, -0.5], [0.06, -0.09, -2.0]]}, {"site": "O2", "mean": -2.53, "tensor": [[-2.69, -0.5, 0.05], [-0.76, -2.83, 0.1], [0, -0.25, -2.06]]}, {"site": "O3", "mean": -2.53, "tensor": [[-2.36, 0.17, 0], [0.42, -1.93, -0.07], [-0.31, -0.11, -3.31]]}]}, "ground_state": {"method": "r²SCAN+U", "program": "dft", "energy_above_hull_meV_per_atom": 8, "magnetic_order": "ferrimagnetic"}, "notes_on_the_results": {"notes": ["Where the gap without exact exchange is narrow or closed, as it is here, HSE06's electronic permittivity can be far off.", "The remaining notes are on the crystal's structure and ground state.", "The crystal has moments on Cu, which has no U, and in our tests on such compounds the gap in r²SCAN+U was typically a third of HSE06's."]}, "run_times": {"this_property": ["HSE06 single point (20 atoms, 36 k-points, spin-polarised): 45 s on 16 vCPUs (AMD EPYC).", "HSE06 DFPT permittivity and Born charges with their ground state (20 atoms, 36 k-points, further k-points of its own for the field's response, spin-polarised): 6.6 min on 32 vCPUs (AMD EPYC).", "Together these used 3.7 vCPU-hours."]}}